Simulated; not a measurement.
{"material": "amorphous Ni₆₂Ti₃₈", "family": "amorphous metals", "design": {"base": "Ni", "second": "Ti", "second_percent": 38, "third": null, "third_percent": 0, "fourth": null, "fourth_percent": 0}, "nominal_atomic_percent": {"Ni": 62.0, "Ti": 38.0}, "method": "The learned potential PET-MAD-S 1.6 cooled 6 melts of about 100 atoms (starting temperature 1600 to 1900 K) at 13 to 15 K/ps, with its pressure corrected to DFT's, to 45% of their starting temperature, and then to 300 K in a few ps. r²SCAN then relaxed each glass's atoms and volume at 0 K. So fast a quench leaves more disorder than a real glass has, and the composition may really crystallise or unmix. VASP then calculated the cells in r²SCAN at one k-point, without spin. A cell counts as relaxed if no force is over 0.15 eV/Å. For the moduli, our DFT code relaxed the atoms of each cell further, to a tolerance of 0.01 eV/Å, in r²SCAN at one k-point, at VASP's volume and with spin treated as in VASP. In the cells that gave moduli, atoms moved by up to 0.16 Å, so some of the moduli are of a slightly different structure from the other values'. Our DFT code then relaxed the atoms again under each of six strains, at ±1%. A cell gives no moduli if an atom then moves by over 0.15 Å. The cells that stay elastic may be stiffer than the others. One k-point is coarse for a metal, so a finer mesh could move the moduli either way. The moduli are Voigt's averages, an upper bound. Neighbours are counted within the mean of their solid-angle shells, and their means are over the atoms. The mean bond length averages each kind of bond's median. In the list of neighbours alone, the pairs of Ti with any metal are instead counted up to the first minimum in each pair's radial distribution function, pooled over our metallic glasses: 3.56 Å for Ni–Ti and 3.84 Å for Ti–Ti. Those minima are broad, and cutoffs that were 0.1 Å shorter would lower the count around Ti by 2%. The longest of those pairs needn't touch. The solid-angle shells leave out a large atom's furthest neighbours, so the mean coordination number is under this list's average of 13.3, and the mean bond length is shorter than it would be over this list's pairs. Counts up to those minima weren't in the check against measurements. The formation energy is from the elements' crystals and molecules, whose runs had their own cutoff and k-meshes, with no correction.", "check_against_measurements": {"summary": "Against measurements on amorphous metals, this method's mean error, and its root-mean-square error in a change, were: density 3% high and 9% (31 cases); Young's modulus 9% low and 17% (58 cases, and 2 with no value). Over amorphous materials of all sorts, they were 1% high and 2% for 50 bond lengths, and 1% high and 13% for 53 coordination numbers. No formation energy or thermal conductivity was compared. Magnetisations were compared almost only for alloys rich in Fe, Co and Ni. The spins start parallel, so a dilute alloy can keep a moment here and really be no ferromagnet, as Co₄₅Y₅₅ did, with 0.12 T. Moduli for which DFT relaxed the atoms under strain, as here, weren't compared with measurements. In those that were, a learned potential proposed how the atoms shift, which relaxes them less fully, and so gives stiffer values. So this record's method is probably further below measured moduli, on average, than that comparison shows.", "properties": {"density": {"bar": "missed, with an error in a change of 9%, against a bar of 5.5% and 80% for predicting no change", "least_change_taken_as_resolved": "10%"}, "Young's modulus": {"bar": "unchecked", "least_change_taken_as_resolved": "22%"}}}, "density_g_per_cm3": {"mean": 7.159, "standard_error": 0.013, "cells": 6}, "youngs_modulus_gpa": {"mean": 115.573, "standard_error": 4.029, "cells": 4}, "mean_coordination": {"mean": 12.31, "standard_error": 0.031, "cells": 6}, "mean_bond_length_angstrom": {"mean": 2.619, "standard_error": 0.004, "cells": 6}, "formation_energy_ev_per_atom": {"mean": -0.319, "standard_error": 0.004, "cells": 6}, "reuss_lower_bound_on_youngs_modulus_gpa": 109.071, "neighbours": {"Ni": {"Ni": {"number": 6.108, "median_distance_angstrom": 2.543}, "Ti": {"number": 5.925, "median_distance_angstrom": 2.586}}, "Ti": {"Ni": {"number": 9.667, "median_distance_angstrom": 2.586}, "Ti": {"number": 5.763, "median_distance_angstrom": 3.106}}}, "notes_on_the_results": {"remarks": ["Cell 5 gave no elastic constants. An atom moved by over 0.15 Å under a strain of 1%, which doesn't count as elastic.", "Cell 6 gave no elastic constants. An atom moved by over 0.15 Å under a strain of 1%, which doesn't count as elastic."]}, "run_times": ["tight r²SCAN relaxation in our DFT code, 6 runs (100 atoms): 43 to 81 s each on 16 vCPUs (Intel Xeon).", "r²SCAN relaxations in our DFT code at a strain of each sign, 32 runs (100 atoms): 51 to 246 s each on 16 vCPUs (AMD EPYC, Intel Xeon)."]}